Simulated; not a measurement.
{"formula": "SmBiW2O9", "space_group": "Pnma", "property": "relaxed structure and ground state", "method": {"name": "revPBE", "program": "our DFT code", "in_general": "The crystal is relaxed with density functional theory in our DFT code, a plane-wave PAW code, using revPBE, a GGA functional, with spin. DFT starts from a learned potential's guess (PET-MAD or PET-OMat) where that lies near the starting structure, and from the starting structure too where the guess goes far. A few collinear magnetic orders are tried wherever a moment survives, and the relaxation keeps the starting symmetry unless such an order lowers it. All this is at 0 K, for perfectly ordered crystals, without zero-point energy, spin–orbit coupling, a Hubbard U or long-range dispersion forces.", "caveats": ["Sm's empty 4f level may really lie below the conduction band, and narrow the gap.", "Holding 4f in the core can leave false steps in formation energy against La and Lu, which keep it in the valence. We haven't measured them in revPBE. A frozen 4f shell overstates the lanthanides' contraction. In our r²SCAN tests against measured cells, insulators' volumes were typically 2% too large with Pr or Nd and 1 to 2% too small with Dy to Tm, against 0.5% too large with Y, La or Lu.", "Spin–orbit coupling, which is left out, may narrow this gap. In our tests on 266 insulators with bismuth, pooled over methods from PBE and r²SCAN to hybrids and G₀W₀, it took 0.45 eV off the gap in the median, and up to 1.7.", "Our PAW files hold the 4f electrons of Sm in the core, as those of a trivalent ion, so its 4f moments and levels are left out unless a method treats that shell by name."]}, "notes": ["Sm is calculated as trivalent, with its 4f electrons held in the core, so their moment and levels are left out. Its PAW file is pslibrary's, regenerated by Quantum ESPRESSO 7.5's atomic code with an added f projector that was set by agreement with VASP."], "structure": {"cell": {"a": 33.095, "b": 5.768, "c": 4.099}, "sites": [["Sm", "4c", 0.1677, 0.25, 0.2278], ["Bi", "4c", 0.0257, 0.25, 0.8061], ["W", "4c", 0.2935, 0.25, 0.2969], ["W", "4c", 0.4205, 0.25, 0.7911], ["O", "4c", 0.2404, 0.25, 0.2205], ["O", "4c", 0.2972, 0.25, 0.7317], ["O", "4c", 0.4259, 0.25, 0.2259], ["O", "8d", 0.0296, 0.5241, 0.2255], ["O", "8d", 0.1126, 0.5065, 0.2278], ["O", "8d", 0.1798, 0.0228, 0.7224]], "relaxed_in": "revPBE", "starting_structure": "a measured one from the Crystallography Open Database", "before_relaxation": {"space_group": "Pnma", "cell": {"a": 32.38, "b": 5.664, "c": 3.996}, "sites": [["Sm", "4c", 0.1665, 0.25, 0.236], ["Bi", "4c", 0.0275, 0.25, 0.7956], ["W", "4c", 0.294, 0.25, 0.3001], ["W", "4c", 0.4223, 0.25, 0.7982], ["O", "4c", 0.241, 0.25, 0.225], ["O", "4c", 0.2981, 0.25, 0.74], ["O", "4c", 0.4281, 0.25, 0.238], ["O", "8d", 0.028, 0.5203, 0.2371], ["O", "8d", 0.111, 0.5039, 0.24], ["O", "8d", 0.1787, 0.024, 0.733]]}}, "values": {"volume_Å3_per_atom": 15.05, "density_g_per_cm3": 7.39, "formation_energy_eV_per_atom": -2.18, "band_gap_eV": 3.04, "least_direct_gap_eV": 3.14, "magnetic_order_without_4f_moments": "none"}, "measured": ["Measured at an unlisted temperature: a = 32.380 Å, b = 5.664 Å and c = 3.996 Å (Li et al., Dalton Transactions, 2011; COD 7016237). The relaxed volume is 6.8% larger. In the measured cell, the relaxed fractional coordinates put every atom within 0.09 Å of its measured place."], "notes_on_the_results": {"notes": ["Relaxed SmBiW₂O₉: space group Pnma, 52 atoms in the primitive cell, 15.05 Å³ per atom, 7.39 g/cm³", "Neighbours: Sm has 7 O at 2.35 to 2.48 Å [2 more O at 3.11 Å]. Bi has 6 O (2 at 2.25, 2 at 2.34 and 2 at 2.86 Å) [2 more O at 3.32 Å]. W1 has 5 O (4 at 1.78 to 1.83 and 1 at 2.32 Å) [WO₅ trigonal bipyramid]. W2 has 6 O (3 at 1.79 to 1.80 and 3 at 2.12 to 2.32 Å) [WO₆ octahedron, uneven bonds, angles 76 to 103°]. O1 and O5 have 1 W at 1.78 to 1.80 Å and 1 Sm at 2.35 to 2.41 Å. O2 and O3 have 2 W (1 at 1.79 and 1 at 2.32 Å) (170 to 173° apart). O4 has 1 W at 2.12 Å and 3 Bi (1 at 2.25, 1 at 2.34 and 1 at 2.86 Å). O6 has 1 W at 1.83 Å and 2 Sm at 2.45 and 2.48 Å. The shortest Bi–W distance is 3.50 Å, Sm–W 3.62 Å and Bi–Bi 3.71 Å.", "DFT ends in this structure both from the starting structure and from a learned potential's guess.", "Formation energy: −2.180 eV per atom, from rhombohedral Sm (space group R-3m), rhombohedral Bi (space group R-3m), bcc W (space group Im-3m) and O₂ molecules.", "Holding 4f in the core can leave false steps in formation energy against La and Lu, which keep it in the valence. We haven't measured them in revPBE. A frozen 4f shell overstates the lanthanides' contraction. In our r²SCAN tests against measured cells, insulators' volumes were typically 2% too large with Pr or Nd and 1 to 2% too small with Dy to Tm, against 0.5% too large with Y, La or Lu. Sm's empty 4f level may really lie below the conduction band, and narrow the gap.", "Magnetism: no moments survive from a start with parallel spins. Sm's 4f moment is left out, since its 4f electrons are held in the core.", "Band gap (revPBE): 3.04 eV, indirect, from a point near k = (0, 0.33, 0.5) to a point near k = (0, 0, 0.39). The least direct gap is 3.14 eV, at a point near k = (0, 0, 0.43). Spin–orbit coupling, which is left out, may narrow this gap. In our tests on 266 insulators with bismuth, pooled over methods from PBE and r²SCAN to hybrids and G₀W₀, it took 0.45 eV off the gap in the median, and up to 1.7. Here k is in the reciprocal axes of the conventional cell."]}, "run_times": {"this_calculation": ["The learned potential PET-OMat, first guess at the structure, which DFT may not use (52 atoms): 18 s on 4 vCPUs (AMD EPYC).", "Our DFT code, revPBE single point, 3 runs (52 atoms): from 23 s to 52 s (both of those: 20 k-points, spin-polarised) on 16 vCPUs, summing to 1.8 min.", "Our DFT code, revPBE relaxation, 2 runs (52 atoms): 76 s (18 k-points, 7 steps) and 3.2 min (20 k-points, 16 steps) on 16 vCPUs (AMD EPYC).", "Our DFT code, revPBE single point with band energies, 3 runs (52 atoms, 20 k-points): from 17 s (bands at 6 k-points) to 43 s (bands at 37 k-points) on 16 vCPUs (AMD EPYC), summing to 94 s.", "Together these used 2.1 vCPU-hours."]}}